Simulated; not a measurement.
{"material": "Pm-3m FeNi₃(100) on P6₃/mmc Dy(10-10)", "family": "joints between two conductors", "design": {"substrate": "Dy", "film": "FeNi3", "fit": 1}, "method": "Our DFT code. r²SCAN+rVV10 with PAW at 480 eV and a dipole correction, on two stoichiometric slabs that meet at one interface, in vacuum. Each slab is about 12 Å thick. The learned potential PET-MAD, with D3, thins the strained film, relaxes each slab's far face, and searches the placings of a few stored endings. It moves a magnetic metal, and some other magnets, only as a whole, and those thin as a usual metal does. For up to three pairs of endings, DFT then relaxes up to 6 Å on each side of the interface, with the rest of the film rigid, and the same atoms of each slab alone. The values are those of the pair with the highest work of separation less the cost of its two cuts, which is the potential's less what the bare slabs gain in DFT. The crystals were relaxed once beforehand in VASP's r²SCAN+rVV10, and PET-MAD ranked their faces.", "check_against_measurements": {"summary": "The works were compared with published values for 30 pairs. The 6 pairs of solid elements, whose values rest on estimated surface energies, were 0.27 J/m² off (root mean square), but the 24 of a metal on a carbide, nitride or boride, mostly measured as liquid drops and then raised by 28% (the median by which the solid metals' calculated surface energies exceed their liquids' measured surface tensions), were 1.3 J/m² too high on average, and their differences hardly beat predicting none (1.15 against 1.26 J/m²). The work functions of 41 faces, nearly all of elements, were 0.31 eV off, and 0.11 eV too low on average. Works between other compounds, and the distance, are unchecked. About a fifth of the library was added after this comparison: most of its magnets, ordered alloys and semimetals, every crystal of over 24 atoms, and those with Pr, Nd or a noble gas.", "properties": {"work of separation": {"bar": "missed, with an error in a change of 1.18 J/m², against a bar of 0.45 and 1.44 for predicting no change", "least_change_taken_as_resolved": "1.45 J/m²"}, "contact potential": {"bar": "missed, with an error in a change of 0.41 eV, against a bar of 0.30 and 0.82 for predicting no change", "least_change_taken_as_resolved": "0.45 eV"}}}, "known_limit": "Where our DFT code holds a lanthanide's 4f shell in the core, it uses pslibrary's PAW files with an added f projector. That projector was set by agreement with VASP, so a repeat in VASP isn't wholly independent.", "no_result": "The electrons did not reach self-consistency.", "run_times": ["structure search with the learned potential PET-MAD and D3 (104 atoms): 146 s on 16 vCPUs (AMD EPYC).", "r²SCAN+rVV10 relaxation of a slab in our DFT code (104 atoms): 32,011 s on 16 vCPUs (Intel Xeon).", "a step, with no result, 2 runs: 5,445 to 22,313 s each on 60 vCPUs (Intel Xeon).", "r²SCAN+rVV10 relaxation of a slab in our DFT code, 3 runs (24 to 80 atoms): 260 to 632 s each on 16 vCPUs (Intel Xeon).", "r²SCAN+rVV10 single point of a slab in our DFT code, 3 runs (24 to 80 atoms): 31 to 429 s each on 16 vCPUs (AMD EPYC, Intel Xeon).", "a step, with no result as it passed its time limit, 2 runs: 36,004 s each on 16 vCPUs (Intel Xeon)."]}